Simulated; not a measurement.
{"material": "amorphous As₃₀Ge₂₄Te₂₆S₂₀", "nominal_atomic_percent": {"As": 30.0, "Ge": 24.0, "S": 20.0, "Te": 26.0}, "how_its_cells_were_made": "A learned potential (a NEP) cooled 6 melts of about 100 atoms (starting temperature 1200 K) at 0.7 K/ps, under 0.3 GPa, and another, PET-MAD, annealed them. VASP, in r²SCAN+rVV10 without spin, then relaxed each glass's atoms and volume at 0 K. The melts were cooled under a load, which was chosen to bring six trial glasses near their measured densities. So fast a quench leaves more disorder than a real glass has, and the composition may really crystallise or unmix.", "cell": "Number 6 of 6. One cell's values scatter about the glass's.", "atoms_in_the_cell": {"As": 30, "Ge": 24, "S": 20, "Te": 26}, "structure": {"method": "A learned potential's quench, last relaxed in r²SCAN+rVV10 by our DFT code.", "cubic_cell_side_angstrom": 14.228, "positions_angstrom": {"As": [[2.2, 9.83, 4.8], [11.85, 13.07, 14.22], [6.4, 6.95, 6.85], [14.08, 10.58, 8.08], [6.56, 7.2, 2.95], [4.23, 6.82, 8.16], [10.84, 1.16, 6.98], [13.79, 7.44, 5.2], [13.29, 4.43, 3.09], [10.59, 2.09, 9.29], [11.84, 6.08, 1.86], [1.57, 3.33, 8.62], [7.67, 10.03, 4.85], [10.98, 13.02, 7.72], [11.89, 11.9, 2.19], [0.96, 7.51, 7.27], [10.97, 11.84, 5.51], [4.94, 1.66, 13.5], [10.03, 9.06, 0.67], [12.42, 9.7, 0.98], [9.53, 11.13, 2.05], [9.25, 9.96, 12.68], [4.79, 14.15, 11.81], [5.13, 6.37, 4.77], [3.35, 8.51, 1.88], [0.66, 2.95, 6.29], [0.84, 6.19, 3.44], [13.11, 11.12, 13.3], [14.15, 9.6, 4.06], [2.05, 9.75, 7.26]], "Ge": [[13.25, 11.03, 5.84], [4.49, 7.4, 14.22], [6.55, 3.47, 10.57], [6.19, 4.18, 4.97], [2.07, 0.58, 1.87], [11.88, 7.42, 11.04], [7.26, 12.32, 5.84], [9.0, 2.4, 2.57], [11.68, 4.29, 8.67], [1.44, 8.17, 12.94], [8.92, 6.37, 9.93], [6.06, 8.77, 10.56], [2.48, 0.41, 11.06], [8.67, 6.0, 3.46], [13.36, 2.76, 11.78], [8.33, 0.95, 7.04], [7.4, 1.57, 13.3], [2.25, 12.24, 4.38], [3.19, 11.08, 11.86], [12.86, 1.97, 0.82], [3.11, 11.91, 0.5], [4.3, 13.63, 4.2], [3.5, 3.08, 2.87], [3.87, 4.34, 8.43]], "S": [[4.89, 6.9, 10.3], [7.74, 3.63, 12.44], [8.88, 1.1, 0.63], [7.71, 4.62, 9.08], [0.28, 3.41, 1.46], [1.5, 12.66, 11.13], [1.74, 9.34, 11.12], [11.8, 3.06, 13.38], [10.46, 6.2, 8.29], [2.7, 1.17, 4.15], [5.79, 2.76, 3.32], [9.86, 6.41, 11.93], [1.4, 12.53, 2.25], [8.02, 8.39, 9.42], [4.34, 3.81, 10.61], [13.42, 8.4, 8.39], [8.42, 4.51, 5.13], [1.73, 9.46, 0.61], [13.76, 0.1, 14.18], [2.8, 6.39, 13.16]], "Te": [[5.74, 9.46, 6.52], [13.4, 5.07, 10.47], [4.89, 12.98, 6.73], [6.11, 9.15, 13.15], [5.25, 2.71, 6.91], [11.46, 10.57, 11.38], [10.82, 7.36, 3.99], [5.69, 5.44, 1.2], [8.24, 0.05, 4.48], [4.93, 10.63, 2.04], [9.54, 4.82, 1.26], [12.67, 4.39, 6.27], [11.49, 1.34, 2.9], [4.85, 14.18, 1.29], [8.44, 12.08, 14.04], [2.35, 4.69, 5.06], [1.61, 2.46, 12.51], [0.24, 13.3, 5.71], [2.43, 0.9, 8.49], [13.32, 7.16, 13.39], [12.73, 0.87, 10.14], [8.31, 14.03, 11.53], [6.35, 0.9, 9.79], [8.41, 12.47, 8.22], [4.96, 10.93, 9.7], [9.78, 9.64, 6.41]]}}, "density": {"method": "The volume that VASP's r²SCAN+rVV10 gave after the learned potential's quench.", "known_error": "It was about 4% under the measured density in 32 chalcogenide glasses and films.", "g_per_cm3": 4.58}, "thermal_conductivity": {"method": "Calculated by the harmonic theory of Allen and Feldman, in r²SCAN+rVV10 without spin, by our plane-wave PAW DFT code. That relaxed the cell's atoms again at its volume, to 0.003 eV/Å, and found its force constants by perturbation theory, at 300 eV and Γ. They were interpolated to 4×4×4 wavevectors, with the long-ranged forces of the Born charges. A mode's diffusivity sums its couplings to the others by the heat flux, and we gave that sum's delta function a Gaussian's standard deviation of 0.45 meV, which is four spacings of the lower half of the modes. The modes have Bose–Einstein statistics, and the structure is frozen at every temperature. Anharmonicity, the long free paths of sound waves, any electrons' heat and a film's interfaces are left out.", "known_error": "It usually reads low, and it failed its check on changes. For about 35 chalcogenide glasses and films at room temperature, it gave a median of about 0.75 of the measured value, and 0.6 to 1.15 for eight in ten. Most bulk selenides read about 0.7, as did Ge₂Sb₂Te₅, the best-measured film, while one laboratory's films and two Te-rich glasses mostly read high. It followed the changes among bulk Ge–Ga–Se glasses, but among like tellurides it did worse than assuming none. Other temperatures are unchecked, and many such glasses soften or crystallise below 600 K.", "at_300_k_w_per_m_k": 0.149, "along_x_y_and_z_at_300_k_w_per_m_k": [0.155, 0.162, 0.132], "by_temperature_w_per_m_k": {"100 K": 0.137, "150 K": 0.144, "200 K": 0.147, "250 K": 0.149, "300 K": 0.149, "400 K": 0.15, "500 K": 0.151, "600 K": 0.151}}, "dielectric_response": {"method": "Perturbation theory in r²SCAN+rVV10 by our DFT code, on one shifted k-point, with the ions' part from the harmonic modes at Γ. One soft mode can dominate that part in a cell.", "known_error": "These weren't checked against measurements, and defect levels in a quenched cell's gap can inflate them. In 99 chalcogenide cells the electronic constant was a median 6% above that of a method in VASP, and the static one 9%. In this cell, the program warned that the k-points may be too few for this response.", "electronic_dielectric_constant": 12.0, "static_dielectric_constant": 18.2, "mean_born_charges_e": {"As": 0.26, "Ge": 2.3, "S": -1.93, "Te": -0.94}}, "run_times": ["r²SCAN+rVV10 relaxation, perturbation theory with a field and Allen–Feldman sums in our DFT code (100 atoms): 850 s on 16 vCPUs (AMD EPYC)."]}